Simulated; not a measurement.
{"formula": "Ag7TaS6", "space_group": "Pc", "property": "point defect", "of": {"defect": "W on Ta's site"}, "method": {"name": "HSE06 supercell at one k-point, with the atoms held where r²SCAN left them after a search in PBEsol, and corrected for its size", "program": "VASP 6.6.1, with our DFT code for the band gap and the permittivities, and pydefect 0.10.1 for the correction"}, "notes": ["Where W has a partly filled d or f shell, its levels are less sure, since its structures and spins come from semilocal functionals, and a hybrid too can misplace such a shell.", "Only the nearest neighbours are listed, so longer bonds may be left out.", "The remaining notes are on the crystal's structure and ground state.", "r²SCAN puts Cu's and Ag's filled d levels too high, so such a compound's gap is typically 0.6 to 1.1 eV too narrow, and can close."], "caution": "Some of these results are doubtful; see the notes after them.", "values": {"host_band_gap_eV": 1.69, "stable_charges": [1, 0], "further_charges_may_be_stable": true, "transition_levels": [{"charges": "+1/0", "above_valence_band_eV": 1.17, "below_conduction_band_eV": 0.52}]}, "structure": {"cell": {"a": 7.75, "b": 7.264, "c": 13.249, "beta": 126.58}, "sites": [["Ag", "2a", 0, 0.0147, 0], ["Ag", "2a", 0.0302, 0.4277, 0.9606], ["Ag", "2a", 0.2802, 0.4695, 0.7588], ["Ag", "2a", 0.4436, 0.1406, 0.9361], ["Ag", "2a", 0.6183, 0.2134, 0.7972], ["Ag", "2a", 0.8293, 0.344, 0.5662], ["Ag", "2a", 0.9599, 0.0347, 0.1987], ["Ta", "2a", 0.5727, 0.2479, 0.2615], ["S", "2a", 0.4624, 0.2341, 0.3892], ["S", "2a", 0.4212, 0.0115, 0.1198], ["S", "2a", 0.443, 0.4931, 0.6381], ["S", "2a", 0.8188, 0.273, 0.0325], ["S", "2a", 0.9391, 0.2471, 0.3629], ["S", "2a", 1.0669, 0.2691, 0.7964]], "relaxed_in": "r²SCAN", "starting_structure": "a measured one from the Crystallography Open Database"}, "ground_state": {"method": "r²SCAN", "program": "our DFT code", "energy_above_hull_meV_per_atom": 8, "magnetic_order": "none"}, "notes_on_the_results": {"notes": ["Charges from +1 to −3 were calculated, in a supercell of 56 atoms whose images lie 10.6 Å apart. There, at one mean-value k-point, away from Γ, VASP relaxed 22 defect structures with PBEsol, and then, with r²SCAN, the best at each charge that the defect held. A relaxation stops, often at its first step in the second functional, once it is predicted to gain under 4 meV more in the first or 8 meV in the second, and that gain is counted. One that runs out of steps may have up to 50 meV left. The size correction (after Kumagai and Oba) uses a static permittivity taken as 12.2 to 17.5 by axis. In our DFT code's perturbation theory with r²SCAN a polar vibration is too near zero in frequency to fix the permittivity, and that vibration is taken as real and very soft.", "VASP then ran HSE06 on four of the defect's structures and on the perfect cell, with the atoms held. Those are the states that were stable in r²SCAN or might become so, with any other spin that lay lowest in PBEsol but that neither of the two could hold, and the hybrid hasn't tested any other charge. The valence-band top is the perfect cell's highest level, moved by r²SCAN's step from its k-point to the true top, and the gap of 1.7 eV is HSE06's by our DFT code. These values leave out spin–orbit coupling, which hardly changes the ground state's gap.", "As the Fermi level rises through the gap, the defect's charge goes from +1 to 0. (+1/0) lies 1.17 eV above the valence-band top and 0.52 eV below the conduction-band bottom. No negative state was found to be stable in the gap (but no starting structure put a second electron into the first one's distortion).", "Counting from the valence-band top, the study from r²SCAN's energies, in the same gap, has (+1/0) at 1.24 eV. That study's energy at a charge of 0 isn't plain r²SCAN's, whose self-interaction tends to spread a carrier. The trapped electron's energy is taken from its orbital, as calculated in the same structure without that carrier.", "At a charge of +1, it has 4 S at 2.20 to 2.24 Å, where Ta had 4 S at 2.30 Å. At a charge of 0, with one unpaired electron and 88% of the atoms' spin on one W, it has 4 S at 2.26 Å, where Ta had 4 S at 2.30 Å.", "With self-interaction taken out, the study in r²SCAN traps an electron 0.45 eV from the conduction-band bottom, at a charge of 0. Methods can differ by half an eV or more on such a carrier, even on one structure.", "The remaining notes are on the crystal's structure and ground state.", "The crystal's relaxation moved far from the starting structure.", "Learned potentials relaxed some other structures of this formula and put them higher, and DFT didn't calculate them, so one may still be lower."], "on_the_method": {"known_error": "Twenty donors' levels were 0.13 eV from measured ones on average, but the eight deeper than 0.1 eV were 0.3 off and the worst 1.2."}}, "run_times": {"this_property": ["Our DFT code, r²SCAN single point (28 atoms, 18 k-points): 32 s on 4 vCPUs (AMD EPYC).", "Our DFT code, HSE06 single point with band energies (28 atoms, 24 k-points, bands at 3 k-points): 7.0 min on 32 vCPUs (AMD EPYC).", "Our DFT code, r²SCAN single point with band energies (28 atoms, 32 k-points, bands at 4 k-points): 16 s on 16 vCPUs (AMD EPYC).", "Our DFT code, r²SCAN DFPT Γ-point phonons, permittivity and Born charges with their ground state (28 atoms, 36 k-points, further k-points of its own for the field's response): 8.7 min on 16 vCPUs (AMD EPYC).", "Our DFT code, r²SCAN DFPT Γ-point phonons with their ground state (28 atoms, 150 k-points): 22 min on 16 vCPUs (AMD EPYC).", "pydefect, finite-size charge corrections, 32 runs: 2 to 4 s each on 4 vCPUs (AMD EPYC), summing to 94 s.", "Its runs, timed or not, include those on the perfect crystal, and the semilocal search for the defect's structures."]}}